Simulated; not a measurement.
{"formula": "InGeSbO6", "space_group": "P4_2nm", "property": "spin–orbit splittings at the band edges", "method": {"name": "r²SCAN with spin–orbit coupling", "program": "dft", "known_error": "In our tests on 11 semiconductors with no atom heavier than tellurium, r²SCAN's split-off energies were typically 5% under the measured ones (in Carrier and Wei, arXiv:cond-mat/0403409), while its gaps are usually too narrow, and its spin splittings have had only one test against measurement (Sakano et al., arXiv:1205.3005)."}, "notes": ["The bands, and so the gap, were made self-consistent with spin–orbit coupling, with no atom moved.", "The remaining notes are on the crystal's structure and ground state.", "The gap of an oxide of Zn, Cd, In or tetravalent Sn in r²SCAN is often half the real one."], "structure": {"cell": {"a": 4.662, "c": 9.251}, "sites": [["In", "2a", 0, 0, 0], ["Ge", "2a", 0, 0, 0.332], ["Sb", "2a", 0, 0, 0.667], ["O", "4c", 0.1801, 0.1801, 0.4937], ["O", "4c", 0.1976, 0.1976, 0.1817], ["O", "4c", 0.2089, 0.2089, 0.8224]], "relaxed_in": "r²SCAN", "starting_structure": "a calculated one from the Alexandria database"}, "values": {"r²SCAN_gap_without_the_coupling_eV": 1.53, "r²SCAN_gap_with_the_coupling_eV": 1.53, "valence_top_at": "Γ", "conduction_bottom_at": "Γ", "valence_spin_splitting_meV": 0, "valence_spin_splitting_coefficient_α_eV_Å": "under 0.05", "conduction_spin_splitting_meV": 0, "conduction_spin_splitting_coefficient_α_eV_Å": "under 0.05"}, "ground_state": {"method": "r²SCAN", "program": "dft", "energy_above_hull_meV_per_atom": 46, "magnetic_order": "none"}, "notes_on_the_results": {"notes": ["Without the coupling, neither edge is a threefold level that lies clear of the other bands, so no split-off energy is given.", "Spins at the valence edge: the band's two branches lie within 1 meV of each other. Near Γ they have no splitting that is linear in k, or one with a coefficient under 0.05 eV Å.", "Spins at the conduction edge: the band's two branches lie within 1 meV of each other. Near Γ they have no splitting that is linear in k, or one with a coefficient under 0.05 eV Å."]}, "run_times": {"this_property": ["r²SCAN+SOC single point with band energies (18 atoms, 75 k-points, with a search for the band edges over many further k-points): 41 s on 16 vCPUs (AMD EPYC)."]}}